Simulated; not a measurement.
{"formula": "Cs2NaWCl6", "space_group": "Fm-3m", "property": "effective masses", "method": {"name": "r²SCAN+U+rVV10 without spin–orbit coupling or phonons, as the bare bands' conductivity masses, averaged over each edge's carriers at 300 K", "program": "The DFT code and BoltzTraP2 26.3.1", "known_error": "We have no test on magnets, whose masses depend strongly on the functional and the U."}, "notes": ["The distance to the next band is the least at one k-point, among the states within 0.1 eV of the edge.", "The masses are averaged over magnetic domains.", "Spin–orbit coupling on its heavy atoms can change the masses markedly.", "The moments are held in their order, which a real crystal may have lost at 300 K. Another order, even of nearly the same energy, can halve or double a heavy mass.", "These masses can depend strongly on the U, and with the same U two codes differed by a quarter in one of our tests. Real carriers in such a crystal may hop as small polarons, which are left out.", "The remaining notes are on the crystal's structure and ground state.", "The magnetic orders were compared without spin–orbit coupling, which is strong on W, and can change which is lowest.", "r²SCAN+U+rVV10 can choose the wrong magnetic order, or give one to a crystal that really has none."], "caution": "Some of these results are doubtful; see the notes after them.", "structure": {"cell": {"a": 10.364}, "sites": [["Cs", "8c", 0.25, 0.25, 0.25], ["Na", "4a", 0, 0, 0], ["W", "4b", 0.5, 0.5, 0.5], ["Cl", "24e", 0.2619, 0, 0]], "relaxed_in": "r²SCAN+U+rVV10 (U = 3 eV on W)", "starting_structure": "a calculated one from the Open Quantum Materials Database"}, "values": {"electron_mass_mₑ": 0.87, "electron_density_of_states_mass_mₑ": 0.87, "effective_density_of_conduction_states_at_300_K_per_cm3": 2.1e+19, "distance_to_the_next_conduction_band_of_its_spin_eV": 0.24, "hole_mass_mₑ": 2.4, "hole_density_of_states_mass_mₑ": 3.3, "effective_density_of_valence_states_at_300_K_per_cm3": 1.5e+20, "distance_to_the_next_valence_band_of_its_spin_eV": 0.13}, "ground_state": {"method": "r²SCAN+U+rVV10", "program": "dft", "energy_above_hull_meV_per_atom": 0, "magnetic_order": "antiferromagnetic"}, "notes_on_the_results": {"notes": ["HSE06 puts a band edge in another valley, so the masses may differ from these.", "The magnetic cell is twice as large as the crystal's primitive cell. That folds the bands, so the next band can be the same one, brought from another wavevector.", "The remaining notes are on the crystal's structure and ground state.", "The gap in r²SCAN+U+rVV10 may be too narrow, but a U on Mo or W can also open a gap in a crystal that is really a metal."]}, "run_times": {"this_property": ["r²SCAN+U+rVV10 single point with band energies, 6 runs (20 atoms, 108 k-points, spin-polarised): from 15 s (bands at 18 k-points) to 2.4 min (bands at 320 k-points) on 16 vCPUs, summing to 6.3 min.", "BoltzTraP2, band interpolation and Boltzmann transport (20 atoms, 14 bands, 213 irreducible k-points): 4 s on 4 vCPUs (AMD EPYC).", "Together these used 1.7 vCPU-hours."]}}